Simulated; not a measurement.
{"formula": "AgHg2GaF8", "space_group": "C2/m", "property": "refractive index and optical absorption", "method": {"name": "r²SCAN by independent particles, moved to HSE06's gap, without excitons, local fields, phonons or spin–orbit coupling", "program": "dft", "known_error": "In our tests on 54 crystals with direct gaps over 1.2 eV, it missed the refractive index measured below the gap by 3% on average, while Abbe numbers were about a quarter too high, and absorption near the edge was often only half the measured."}, "notes": ["The onsets share the error of HSE06's gap. In our tests on 80 compounds of Cu or Ag, HSE06 missed the measured gap by 0.35 eV on average, and was usually too narrow.", "The remaining notes are on the crystal's structure and ground state.", "r²SCAN puts Cu's and Ag's filled d levels too high, so such a compound's gap is typically 1 to 2 eV too narrow, and can close."], "caution": "Some of these results are doubtful; see the notes after them.", "values": {"refractive_index_at_long_wavelengths": 1.69, "electronic_permittivity": 2.84, "refractive_index_at_589_nm": 1.81, "refractive_index_at_589_nm_by_polarisation": {"along b": 1.67, "at 8° from c": 1.7, "nearly perpendicular to the bc plane": 2.03}, "birefringence_at_long_wavelengths": 0.13, "birefringence_at_589_nm": 0.36, "abbe_number": null, "onset_of_direct_absorption_at_1_per_μm_eV": 2.04, "onset_above_band_gap_eV": 0.3, "onset_of_direct_absorption_at_10_per_μm_eV": 5.56, "direct_absorption_at_589_nm_per_μm": 1.7, "efficiency_of_an_ideal_solar_cell_0.5_μm_thick_by_direct_absorption_percent": 17.2}, "structure": {"cell": {"a": 7.073, "b": 7.04, "c": 7.135, "beta": 94.97}, "sites": [["Ag", "2a", 0, 0, 0], ["Hg", "4i", 0.4519, 0, 0.745], ["Ga", "2c", 0, 0, 0.5], ["F", "4i", 0.2713, 0, 0.4784], ["F", "4i", 0.3169, 0, 0.0254], ["F", "8j", 0.0365, 0.1823, 0.6925]], "relaxed_in": "r²SCAN", "starting_structure": "a calculated one from the Alexandria database"}, "ground_state": {"method": "r²SCAN", "program": "dft", "energy_above_hull_meV_per_atom": 44, "magnetic_order": "none"}, "notes_on_the_results": {"notes": ["Every transition is moved up by 1.35 eV, which makes the least direct gap 1.99 eV, as in HSE06. The band gap in HSE06 is 1.74 eV, and without phonons nothing is absorbed between the two.", "The transition across r²SCAN's least direct gap, at Γ, is forbidden or nearly so: its Kane energy 2|p|²/m is under 0.01 eV. The first transition at that point whose mean Kane energy is 1 eV or more lies 2.97 eV higher.", "Some polarisation reaches 1 per μm at 2.00 eV, and at 3.07 eV all of them do, a spread of 1.06 eV. The first polarisation lies perpendicular to the bc plane and the last at 4° from c, 89° apart.", "Up to 9 eV, the mean ε₂, smoothed by 0.1 eV, has peaks of 0.63 at 3.3 eV, 1.3 at 6.8 eV and 1.4 at 8.1 eV.", "Light of 589 nm lies above the direct gap, so the index there is the real part of a complex one, which we haven't tested and which can change fast with the wavelength. The mean index doesn't rise from 656 nm to 486, where it is 1.77 and 1.74, so it has no Abbe number.", "Sunlight (AM1.5G) offers 21.2 mA/cm² above the band gap of 1.74 eV, of which a film 500 nm thick on a mirror, with no reflection at its front, absorbs 13.0 by direct transitions. With only the radiative loss of a perfect absorber with that gap, a film's efficiency would be 17.2%. That is as uncertain as the absorption near the edge.", "The shift exceeds the gap that it corrects, so the strength of the absorption near the edge is uncertain. If p, d or f levels of Hg form a band edge, spin–orbit coupling mixes them, which can brighten a weak or forbidden transition, though not one that parity forbids, and can shrink the spread between polarisations.", "Spin–orbit coupling, which is left out, narrows the least direct gap by 0.07 eV, and may move the onsets by as much."]}, "run_times": {"this_property": ["HSE06 single point with band energies (12 atoms, 96 k-points, bands at 4 k-points): 34 s on 16 vCPUs (Intel Xeon).", "r²SCAN single point with independent-particle optics (12 atoms, 192 k-points, 102 bands, k·p interpolation between the k-points): 71 s on 4 vCPUs (Intel Xeon).", "r²SCAN single point with independent-particle optics (12 atoms, 192 k-points, 1 k-point for the optics, 17 empty bands): 29 s on 4 vCPUs (Intel Xeon).", "Together these used 16 vCPU-minutes."]}}